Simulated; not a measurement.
{"formula": "BaSrAuSb", "space_group": "F-43m", "property": "Seebeck coefficient against doping and temperature", "of": {"carriers": "holes"}, "method": {"name": "Boltzmann equation at a constant relaxation time, on r²SCAN's bands with spin–orbit coupling and without rVV10", "program": "The DFT code and BoltzTraP2 26.3.1", "known_error": "In our tests on 18 doped crystals with gaps under 1 eV in r²SCAN, it missed 76 measured coefficients by 24 μV/K in the median, and nine in ten by under 100."}, "notes": ["BoltzTraP2 interpolated the bands from 344 k-points that symmetry leaves distinct, and misses further points near the edges by about 1 meV.", "Each mass is that of one parabolic band with as many holes and the same conductivity or Seebeck coefficient. Those are of the holes alone, and count the undoped crystal's own among them.", "While one sign of carrier conducts, the coefficient depends on how the relaxation time changes with energy, and not on its length. The second set of values has scattering in proportion to the density of states, which in doped crystals missed measurements by more, nearly always falling short, and sometimes had the wrong sign.", "Doping only moves the Fermi level in the static crystal's bands, which is crude at 10²¹ per cm³. Phonon drag and polarons are left out, and whether the crystal can be so doped or so heated isn't calculated.", "The remaining notes are on the crystal's structure and ground state.", "Without spin–orbit coupling, a narrow gap in r²SCAN+rVV10 of a compound of Sb, Te, Hg or Tl can be too wide as well as too narrow."], "caution": "Some of these results are doubtful; see the notes after them.", "values": {"net_doping_per_cm3": [1e+18, 1e+19, 1e+20, 1e+21], "seebeck_coefficient_microvolt_per_K": {"300 K": [525, 329, 150, 61], "600 K": [629, 438, 250, 104], "900 K": [139, 468, 306, 132]}, "seebeck_coefficient_with_scattering_by_density_of_states_microvolt_per_K": {"300 K": [477, 280, 96, 31], "600 K": [556, 366, 177, 67], "900 K": [49, 394, 239, 99]}, "conductivity_over_relaxation_time_1e18_per_ohm_m_s": {"300 K": [0.1, 1.0, 9.5, 75], "600 K": [0.088, 0.87, 8.5, 73], "900 K": [0.25, 0.82, 7.8, 70]}, "undoped_seebeck_coefficient_microvolt_per_K": {"600 K": -140, "900 K": -56}, "undoped_seebeck_coefficient_with_scattering_by_density_of_states_microvolt_per_K": {"600 K": -251, "900 K": -119}, "undoped_conductivity_over_relaxation_time_1e18_per_ohm_m_s": {"600 K": 0.01, "900 K": 0.25}, "undoped_carriers_of_each_sign_per_cm3": {"600 K": 4.8e+16, "900 K": 1.4e+18}, "fermi_level_below_the_valence_band_top_eV": {"300 K": [-0.1, -0.04, 0.04, 0.2], "600 K": [-0.26, -0.14, -0.01, 0.19], "900 K": [-0.38, -0.26, -0.07, 0.17]}, "conductivity_mass_in_electron_masses": {"300 K": [0.28, 0.28, 0.3, 0.38], "600 K": [0.32, 0.32, 0.33, 0.39], "900 K": [0.36, 0.36, 0.36, 0.41]}, "seebeck_mass_in_electron_masses": {"300 K": [1.3, 1.3, 1.3, 2.1], "600 K": [1.5, 1.5, 1.6, 1.9], "900 K": [1.6, 1.6, 1.7, 1.7]}, "highest_power_factor_over_relaxation_time_1e10_W_per_m_K2_s": {"300 K": 28, "600 K": 80, "900 K": 120}, "doping_at_that_power_factor_per_cm3": {"300 K": 8e+20, "600 K": 7e+20, "900 K": 7e+20}, "seebeck_coefficient_at_that_power_factor_microvolt_per_K": {"300 K": 67, "600 K": 121, "900 K": 154}, "with_a_coefficient_of_at_least_100_microvolt_per_K": {"highest_power_factor_over_relaxation_time_1e10_W_per_m_K2_s": {"300 K": 23}, "doping_at_that_power_factor_per_cm3": {"300 K": 3e+20}, "seebeck_coefficient_at_that_power_factor_microvolt_per_K": {"300 K": 101}}, "gap_of_these_bands_eV": 0.8}, "structure": {"cell": {"a": 8.028}, "sites": [["Ba", "4a", 0, 0, 0], ["Sr", "4b", 0.5, 0.5, 0.5], ["Au", "4c", 0.25, 0.25, 0.25], ["Sb", "4d", 0.75, 0.75, 0.75]], "relaxed_in": "r²SCAN+rVV10", "starting_structure": "a calculated one from the Alexandria database"}, "ground_state": {"method": "r²SCAN+rVV10", "program": "dft", "energy_above_hull_meV_per_atom": 29, "magnetic_order": "none"}, "notes_on_the_results": {"notes": ["The undoped crystal's own electrons and holes change the coefficient by 10 μV/K or more up to 10¹⁹ per cm³ at 900 K, and the second set's often at heavier doping and lower temperature too. Those values hang on the gap, and on giving electrons and holes the same relaxation time. r²SCAN usually makes a gap too narrow. HSE06 gives these bands a gap of 0.85 eV.", "The bands have a gap of 0.80 eV, against a gap of 0.86 eV without spin–orbit coupling.", "Within 0.3 eV of their top, the valence bands have maxima at L (4 valleys). Valleys with a barrier of under 15 meV between them count as one.", "The undoped values hang on the gap, and the coefficient above all on the assumption that electrons and holes have the same relaxation time. At 600 K they hold only for a perfect crystal, since a real one's defects can outnumber so few carriers. At 300 K the gap is too wide for the sums to give them.", "The highest power factor is sought among the dopings of 10¹⁷ to 10²¹ per cm³ that give the coefficient the carriers' own sign, and leave the Fermi level within 0.5 eV of the gap. At 300 K its coefficient is under 100 μV/K in size, so the carriers' own conduction of heat would leave a poor thermoelectric."]}, "run_times": {"this_property": ["r²SCAN single point, 2 runs (4 atoms): 5 s (4×4×4 k-mesh) and 6 s (7×7×7 k-mesh) on 4 vCPUs (AMD EPYC).", "r²SCAN single point with band energies, 5 runs (4 atoms, 4×4×4 k-mesh): from 6 s (bands at 6 k-points) to 11 s (bands at 44 k-points) on 4 vCPUs (AMD EPYC), summing to 43 s.", "r²SCAN+SOC single point with band energies (4 atoms, 4×4×4 k-mesh, bands at 20 k-points): 14 s on 4 vCPUs (AMD EPYC).", "r²SCAN+SOC single point with band energies, 3 runs (4 atoms, 4×4×4 k-mesh): from 10 s (bands at 76 k-points) to 16 s (bands at 142 k-points) on 16 vCPUs (AMD EPYC), summing to 42 s.", "BoltzTraP2, band interpolation and Boltzmann transport (4 atoms, 12 bands, 344 irreducible k-points): 14 s on 4 vCPUs (AMD EPYC).", "BoltzTraP2, band interpolation and search for valleys (4 atoms, 12 bands, 344 irreducible k-points): 13 s on 4 vCPUs (AMD EPYC).", "Together these used 18 vCPU-minutes."]}}